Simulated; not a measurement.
{"material": "amorphous Be₀.₉Zr₀.₁O₁.₁ on GaN", "family": "amorphous insulators on GaN and silicon carbide", "design": {"channel": "GaN", "host": "Be", "guest": "Zr", "share": 0.1, "nitrogen": 0}, "what": "one periodic stack of amorphous Be₀.₉Zr₀.₁O₁.₁ and GaN(0001), with two interfaces", "formula": "Be63Ga120Zr7H18N120O86", "method": "Quenched from the melt with the learned potential PET-MAD, and partly relaxed in r²SCAN with the channel's inner planes held. The barriers use this stack's line-up, HSE06 edges for the channel, and dielectric-dependent PBE0 edges for the vibrating glass. The channel is two mirrored halves, whose backs are capped with hydrogen and face each other across a gap.", "check_against_measurements": {"summary": "Barriers for holes were compared with 18 photoemission values from three groups, mostly of simple oxides on GaN. A change of insulator within one group's values was 0.63 eV off, against 1.03 eV for predicting no change, but among the metal oxides alone it was hardly better than predicting no change. Barriers for electrons failed the same check (1.6 eV off, no better than no change), and oxynitrides, the interface's own dipole and the other properties are unchecked.", "properties": {"barrier for holes": {"bar": "missed, with an error in a change of 0.63 eV, where 0.5 was allowed and predicting no change gives 1.03", "least_change_taken_as_resolved": "0.65 eV"}}, "failed": {"barrier for electrons": "an error in a change of 1.63 eV, against a bar of 0.50 and 1.60 for predicting no change"}}, "known_limit": "Against 12 measured cases on GaN and SiC, ten of this method's conduction edges were within about 0.8 eV, as often high as low. MgO's was about 3 eV too low, and that of an oxide of Al and Ti 1.5 eV too high. So a change in the barrier for electrons between insulators was no better than predicting none.", "caveats": ["By our own rule, a cell is partly crystallised if its cations' strongest Bragg peak is over half a perfect crystal's. Glassy ones have 0.15 to 0.4 of it, and some lie between.", "The hybrid's gaps of these glasses can miss those of real films by about 2 eV either way. Silica's is 9.9 eV against a measured 8.9 (Afanas'ev and Stesmans, 2000), and MgO's barriers on GaN are 2.3 eV for holes and 0.1 for electrons, against a measured 1.2 and 2.8 (Supardan and colleagues, 2019)."], "quench_ps": 14.7, "partly_crystallised": false, "strongest_bragg_peak_of_the_cations": 0.148, "barriers_ev": {"electrons": 2.361, "holes": 2.094}, "r2scan_gap_at_one_k_point_ev": 2.413, "largest_force_left_ev_angstrom": 0.048, "structure_from_learned_potential": {"lattice_angstrom": [[9.567, 5.524, 0.0], [-9.567, 5.524, 0.0], [0.0, 0.0, 44.371]], "sites_fractional": [["Ga", 0.0027, 0.5013, 0.6332], ["Ga", 0.1613, 0.8288, 0.6324], ["Ga", 0.9934, 0.9943, 0.6272], ["Ga", 0.1632, 0.3326, 0.6309], ["Ga", 0.3412, 0.6668, 0.6326], ["Ga", 0.328, 0.1614, 0.6315], ["Ga", 0.4988, 0.4905, 0.6323], ["Ga", 0.6658, 0.8344, 0.6345], ["Ga", 0.4964, 0.0041, 0.6326], ["Ga", 0.6716, 0.3312, 0.633], ["Ga", 0.8277, 0.6588, 0.6311], ["Ga", 0.8301, 0.1598, 0.6329], ["N", 0.1726, 0.6662, 0.619], ["N", 0.3271, 0.995, 0.6174], ["N", 0.1646, 0.1666, 0.617], ["N", 0.3345, 0.4975, 0.6169], ["N", 0.501, 0.8381, 0.619], ["N", 0.5017, 0.3259, 0.6185], ["N", 0.6609, 0.6638, 0.6189], ["N", 0.827, 0.9958, 0.6164], ["N", 0.6668, 0.1649, 0.6176], ["N", 0.8339, 0.4957, 0.6169], ["N", 0.9945, 0.8248, 0.6164], ["N", 0.9948, 0.3303, 0.6186], ["Ga", 0.1677, 0.6665, 0.5745], ["Ga", 0.3327, 0.9991, 0.5737], ["Ga", 0.1672, 0.1676, 0.5732], ["Ga", 0.3338, 0.5001, 0.5736], ["Ga", 0.5005, 0.8343, 0.5746], ["Ga", 0.501, 0.3326, 0.5741], ["Ga", 0.6658, 0.6668, 0.5744], ["Ga", 0.8312, 0.9995, 0.5732], ["Ga", 0.6669, 0.1667, 0.5741], ["Ga", 0.8334, 0.499, 0.5737], ["Ga", 0.9994, 0.8312, 0.573], ["Ga", 0.9986, 0.3329, 0.5742], ["N", 0.0, 0.5, 0.5594], ["N", 0.1667, 0.8333, 0.5594], ["N", 0.0, 0.0, 0.5594], ["N", 0.1667, 0.3333, 0.5594], ["N", 0.3333, 0.6667, 0.5594], ["N", 0.3333, 0.1667, 0.5594], ["N", 0.5, 0.5, 0.5594], ["N", 0.6667, 0.8333, 0.5594], ["N", 0.5, 0.0, 0.5594], ["N", 0.6667, 0.3333, 0.5594], ["N", 0.8333, 0.6667, 0.5594], ["N", 0.8333, 0.1667, 0.5594], ["Ga", 0.0, 0.5, 0.5153], ["Ga", 0.1667, 0.8333, 0.5153], ["Ga", 0.0, 0.0, 0.5153], ["Ga", 0.1667, 0.3333, 0.5153], ["Ga", 0.3333, 0.6667, 0.5153], ["Ga", 0.3333, 0.1667, 0.5153], ["Ga", 0.5, 0.5, 0.5153], ["Ga", 0.6667, 0.8333, 0.5153], ["Ga", 0.5, 0.0, 0.5153], ["Ga", 0.6667, 0.3333, 0.5153], ["Ga", 0.8333, 0.6667, 0.5153], ["Ga", 0.8333, 0.1667, 0.5153], ["N", 0.1667, 0.6667, 0.5008], ["N", 0.3333, 1.0, 0.5008], ["N", 0.1667, 0.1667, 0.5008], ["N", 0.3333, 0.5, 0.5008], ["N", 0.5, 0.8333, 0.5008], ["N", 0.5, 0.3333, 0.5008], ["N", 0.6667, 0.6667, 0.5008], ["N", 0.8333, 1.0, 0.5008], ["N", 0.6667, 0.1667, 0.5008], ["N", 0.8333, 0.5, 0.5008], ["N", 0.0, 0.8333, 0.5008], ["N", 1.0, 0.3333, 0.5008], ["Ga", 0.1667, 0.6667, 0.4567], ["Ga", 0.3333, 1.0, 0.4567], ["Ga", 0.1667, 0.1667, 0.4567], ["Ga", 0.3333, 0.5, 0.4567], ["Ga", 0.5, 0.8333, 0.4567], ["Ga", 0.5, 0.3333, 0.4567], ["Ga", 0.6667, 0.6667, 0.4567], ["Ga", 0.8333, 1.0, 0.4567], ["Ga", 0.6667, 0.1667, 0.4567], ["Ga", 0.8333, 0.5, 0.4567], ["Ga", 0.0, 0.8333, 0.4567], ["Ga", 1.0, 0.3333, 0.4567], ["N", 0.0, 0.5, 0.4423], ["N", 0.1667, 0.8333, 0.4423], ["N", 0.0, 0.0, 0.4423], ["N", 0.1667, 0.3333, 0.4423], ["N", 0.3333, 0.6667, 0.4423], ["N", 0.3333, 0.1667, 0.4423], ["N", 0.5, 0.5, 0.4423], ["N", 0.6667, 0.8333, 0.4423], ["N", 0.5, 0.0, 0.4423], ["N", 0.6667, 0.3333, 0.4423], ["N", 0.8333, 0.6667, 0.4423], ["N", 0.8333, 0.1667, 0.4423], ["Ga", 0.0, 0.5, 0.3982], ["Ga", 0.1667, 0.8333, 0.3982], ["Ga", 0.0, 0.0, 0.3982], ["Ga", 0.1667, 0.3333, 0.3982], ["Ga", 0.3333, 0.6667, 0.3982], ["Ga", 0.3333, 0.1667, 0.3982], ["Ga", 0.5, 0.5, 0.3982], ["Ga", 0.6667, 0.8333, 0.3982], ["Ga", 0.5, 0.0, 0.3982], ["Ga", 0.6667, 0.3333, 0.3982], ["Ga", 0.8333, 0.6667, 0.3982], ["Ga", 0.8333, 0.1667, 0.3982], ["N", 0.1667, 0.6667, 0.3838], ["N", 0.3333, 1.0, 0.3838], ["N", 0.1667, 0.1667, 0.3838], ["N", 0.3333, 0.5, 0.3838], ["N", 0.5, 0.8333, 0.3838], ["N", 0.5, 0.3333, 0.3838], ["N", 0.6667, 0.6667, 0.3838], ["N", 0.8333, 1.0, 0.3838], ["N", 0.6667, 0.1667, 0.3838], ["N", 0.8333, 0.5, 0.3838], ["N", 0.0, 0.8333, 0.3838], ["N", 1.0, 0.3333, 0.3838], ["H", 0.3333, 1.0, 0.3608], ["H", 0.1667, 0.1667, 0.3608], ["H", 0.3333, 0.5, 0.3608], ["H", 0.5, 0.8333, 0.3608], ["H", 0.6667, 0.6667, 0.3608], ["H", 0.6667, 0.1667, 0.3608], ["H", 0.8333, 0.5, 0.3608], ["H", 0.0, 0.8333, 0.3608], ["H", 1.0, 0.3333, 0.3608], ["Ga", 0.9947, 0.4903, 0.0001], ["Ga", 0.1671, 0.83, 0.0015], ["Ga", 0.0114, 0.0013, 0.9984], ["Ga", 0.1726, 0.3408, 0.9987], ["Ga", 0.3335, 0.6703, 0.0021], ["Ga", 0.337, 0.1704, 0.0013], ["Ga", 0.5087, 0.4989, 0.9992], ["Ga", 0.6639, 0.8258, 0.0008], ["Ga", 0.5029, 0.0012, 0.9999], ["Ga", 0.6692, 0.334, 0.0017], ["Ga", 0.8383, 0.6691, 0.9987], ["Ga", 0.8452, 0.1625, 0.9991], ["N", 0.1624, 0.6593, 0.015], ["N", 0.3353, 0.0001, 0.0141], ["N", 0.1695, 0.1732, 0.0139], ["N", 0.3421, 0.5046, 0.0132], ["N", 0.5011, 0.8345, 0.0153], ["N", 0.5034, 0.3334, 0.016], ["N", 0.6713, 0.6647, 0.0146], ["N", 0.8358, 0.9914, 0.013], ["N", 0.6749, 0.1655, 0.013], ["N", 0.8361, 0.5026, 0.0145], ["N", 0.0028, 0.8332, 0.0153], ["N", 0.0044, 0.3313, 0.0155], ["Ga", 0.1654, 0.6652, 0.0588], ["Ga", 0.3336, 0.0001, 0.0584], ["Ga", 0.1663, 0.1676, 0.058], ["Ga", 0.3346, 0.4999, 0.0579], ["Ga", 0.5004, 0.8337, 0.0589], ["Ga", 0.5005, 0.3338, 0.0591], ["Ga", 0.6676, 0.666, 0.0583], ["Ga", 0.8341, 0.9988, 0.0577], ["Ga", 0.6684, 0.1664, 0.0579], ["Ga", 0.8343, 0.5014, 0.0584], ["Ga", 0.9996, 0.8332, 0.0585], ["Ga", 0.0008, 0.3332, 0.0586], ["N", 0.0, 0.5, 0.073], ["N", 0.1667, 0.8333, 0.073], ["N", 0.0, 0.0, 0.073], ["N", 0.1667, 0.3333, 0.073], ["N", 0.3333, 0.6667, 0.073], ["N", 0.3333, 0.1667, 0.073], ["N", 0.5, 0.5, 0.073], ["N", 0.6667, 0.8333, 0.073], ["N", 0.5, 0.0, 0.073], ["N", 0.6667, 0.3333, 0.073], ["N", 0.8333, 0.6667, 0.073], ["N", 0.8333, 0.1667, 0.073], ["Ga", 0.0, 0.5, 0.1171], ["Ga", 0.1667, 0.8333, 0.1171], ["Ga", 0.0, 0.0, 0.1171], ["Ga", 0.1667, 0.3333, 0.1171], ["Ga", 0.3333, 0.6667, 0.1171], ["Ga", 0.3333, 0.1667, 0.1171], ["Ga", 0.5, 0.5, 0.1171], ["Ga", 0.6667, 0.8333, 0.1171], ["Ga", 0.5, 0.0, 0.1171], ["Ga", 0.6667, 0.3333, 0.1171], ["Ga", 0.8333, 0.6667, 0.1171], ["Ga", 0.8333, 0.1667, 0.1171], ["N", 0.1667, 0.6667, 0.1315], ["N", 0.3333, 1.0, 0.1315], ["N", 0.1667, 0.1667, 0.1315], ["N", 0.3333, 0.5, 0.1315], ["N", 0.5, 0.8333, 0.1315], ["N", 0.5, 0.3333, 0.1315], ["N", 0.6667, 0.6667, 0.1315], ["N", 0.8333, 1.0, 0.1315], ["N", 0.6667, 0.1667, 0.1315], ["N", 0.8333, 0.5, 0.1315], ["N", 0.0, 0.8333, 0.1315], ["N", 1.0, 0.3333, 0.1315], ["Ga", 0.1667, 0.6667, 0.1756], ["Ga", 0.3333, 1.0, 0.1756], ["Ga", 0.1667, 0.1667, 0.1756], ["Ga", 0.3333, 0.5, 0.1756], ["Ga", 0.5, 0.8333, 0.1756], ["Ga", 0.5, 0.3333, 0.1756], ["Ga", 0.6667, 0.6667, 0.1756], ["Ga", 0.8333, 1.0, 0.1756], ["Ga", 0.6667, 0.1667, 0.1756], ["Ga", 0.8333, 0.5, 0.1756], ["Ga", 0.0, 0.8333, 0.1756], ["Ga", 1.0, 0.3333, 0.1756], ["N", 0.0, 0.5, 0.19], ["N", 0.1667, 0.8333, 0.19], ["N", 0.0, 0.0, 0.19], ["N", 0.1667, 0.3333, 0.19], ["N", 0.3333, 0.6667, 0.19], ["N", 0.3333, 0.1667, 0.19], ["N", 0.5, 0.5, 0.19], ["N", 0.6667, 0.8333, 0.19], ["N", 0.5, 0.0, 0.19], ["N", 0.6667, 0.3333, 0.19], ["N", 0.8333, 0.6667, 0.19], ["N", 0.8333, 0.1667, 0.19], ["Ga", 0.0, 0.5, 0.2341], ["Ga", 0.1667, 0.8333, 0.2341], ["Ga", 0.0, 0.0, 0.2341], ["Ga", 0.1667, 0.3333, 0.2341], ["Ga", 0.3333, 0.6667, 0.2341], ["Ga", 0.3333, 0.1667, 0.2341], ["Ga", 0.5, 0.5, 0.2341], ["Ga", 0.6667, 0.8333, 0.2341], ["Ga", 0.5, 0.0, 0.2341], ["Ga", 0.6667, 0.3333, 0.2341], ["Ga", 0.8333, 0.6667, 0.2341], ["Ga", 0.8333, 0.1667, 0.2341], ["N", 0.1667, 0.6667, 0.2486], ["N", 0.3333, 1.0, 0.2486], ["N", 0.1667, 0.1667, 0.2486], ["N", 0.3333, 0.5, 0.2486], ["N", 0.5, 0.8333, 0.2486], ["N", 0.5, 0.3333, 0.2486], ["N", 0.6667, 0.6667, 0.2486], ["N", 0.8333, 1.0, 0.2486], ["N", 0.6667, 0.1667, 0.2486], ["N", 0.8333, 0.5, 0.2486], ["N", 0.0, 0.8333, 0.2486], ["N", 1.0, 0.3333, 0.2486], ["H", 0.3333, 1.0, 0.2715], ["H", 0.1667, 0.1667, 0.2715], ["H", 0.3333, 0.5, 0.2715], ["H", 0.5, 0.8333, 0.2715], ["H", 0.6667, 0.6667, 0.2715], ["H", 0.6667, 0.1667, 0.2715], ["H", 0.8333, 0.5, 0.2715], ["H", 0.0, 0.8333, 0.2715], ["H", 1.0, 0.3333, 0.2715], ["Be", 0.928, 0.2523, 0.7912], ["Be", 0.1532, 0.1571, 0.7268], ["O", 0.9494, 0.0151, 0.9054], ["O", 0.523, 0.9256, 0.8884], ["Be", 0.8409, 0.1304, 0.8435], ["O", 0.3091, 0.6822, 0.9589], ["Be", 0.0704, 0.9733, 0.8977], ["O", 0.75, 0.8129, 0.8204], ["O", 0.6956, 0.4335, 0.7855], ["Be", 0.3821, 0.2974, 0.6935], ["O", 0.1606, 0.4411, 0.7315], ["O", 0.1802, 0.3988, 0.9576], ["O", 0.198, 0.1111, 0.7595], ["O", 0.664, 0.3461, 0.9606], ["O", 0.9239, 0.9796, 0.7525], ["Be", 0.1266, 0.0437, 0.8263], ["Be", 0.2024, 0.595, 0.7389], ["Be", 0.6715, 0.3842, 0.9084], ["O", 0.0236, 0.1952, 0.7183], ["O", 0.0085, 0.2016, 0.8555], ["Be", 0.0518, 0.0863, 0.7743], ["Be", 0.2189, 0.3255, 0.7962], ["Zr", 0.765, 0.9337, 0.7823], ["Be", 0.2969, 0.5423, 0.946], ["O", 0.6077, 0.7767, 0.9606], ["O", 0.4987, 0.9788, 0.9584], ["O", 0.75, 0.7129, 0.767], ["Be", 0.4621, 0.877, 0.8563], ["Be", 0.7288, 0.2973, 0.8439], ["Be", 0.5754, 0.6387, 0.9411], ["Be", 0.9005, 0.8249, 0.7481], ["O", 0.5068, 0.0606, 0.6727], ["Zr", 0.8629, 0.9955, 0.7031], ["Be", 0.457, 0.1192, 0.8431], ["Be", 0.0261, 0.2901, 0.7471], ["O", 0.2171, 0.7071, 0.8171], ["Be", 0.2227, 0.0971, 0.9438], ["Be", 0.8474, 0.5769, 0.8685], ["O", 0.1451, 0.7958, 0.9605], ["O", 0.8086, 0.7847, 0.7161], ["O", 0.2094, 0.961, 0.8076], ["O", 0.0046, 0.9863, 0.802], ["O", 0.0687, 0.2408, 0.7788], ["Zr", 0.7137, 0.6052, 0.8092], ["O", 0.7863, 0.6771, 0.8568], ["O", 0.295, 0.1303, 0.6731], ["Be", 0.2738, 0.8724, 0.8207], ["O", 0.9776, 0.2684, 0.9119], ["O", 0.8132, 0.1061, 0.8078], ["O", 0.2604, 0.3665, 0.8864], ["Be", 0.832, 0.6888, 0.9234], ["O", 0.9425, 0.6528, 0.7138], ["O", 0.0481, 0.8325, 0.7575], ["O", 0.5273, 0.6735, 0.725], ["O", 0.1805, 0.3853, 0.6709], ["Be", 0.6871, 0.026, 0.8852], ["Be", 0.0785, 0.3675, 0.8396], ["O", 0.0958, 0.0076, 0.713], ["O", 0.6545, 0.155, 0.7193], ["Be", 0.6698, 0.7045, 0.7362], ["O", 0.0769, 0.4442, 0.8705], ["Be", 0.4186, 0.1514, 0.7417], ["Be", 0.0762, 0.6894, 0.6925], ["O", 0.7672, 0.9731, 0.8622], ["O", 0.0812, 0.9927, 0.9604], ["O", 0.9465, 0.7357, 0.8139], ["Be", 0.0151, 0.3273, 0.948], ["Be", 0.0296, 0.8333, 0.9493], ["O", 0.7892, 0.6006, 0.6707], ["O", 0.5353, 0.4954, 0.9577], ["Be", 0.5294, 0.7337, 0.6923], ["O", 0.7318, 0.9982, 0.9189], ["Be", 0.3178, 0.8569, 0.7256], ["Be", 0.1225, 0.9793, 0.6808], ["O", 0.4993, 0.7745, 0.8402], ["O", 0.2792, 0.3118, 0.7174], ["O", 0.6675, 0.8416, 0.6763], ["Be", 0.5797, 0.2791, 0.7944], ["Be", 0.3393, 0.4917, 0.6753], ["Be", 0.6776, 0.6185, 0.8849], ["O", 0.4417, 0.434, 0.6723], ["Be", 0.2914, 0.4203, 0.7429], ["Zr", 0.0069, 0.5755, 0.8166], ["O", 0.5133, 0.5256, 0.8188], ["O", 0.5535, 0.7889, 0.7798], ["Be", 0.3995, 0.0919, 0.6916], ["Be", 0.1639, 0.9727, 0.7395], ["Be", 0.8497, 0.6951, 0.6977], ["Be", 0.9522, 0.0467, 0.869], ["O", 0.5921, 0.2232, 0.8256], ["O", 0.7988, 0.1264, 0.6743], ["Be", 0.0943, 0.3187, 0.8856], ["Be", 0.3769, 0.185, 0.8969], ["O", 0.4489, 0.1832, 0.7754], ["Be", 0.8486, 0.4997, 0.6846], ["Be", 0.9027, 0.8189, 0.84], ["Be", 0.812, 0.4708, 0.7612], ["Be", 0.0512, 0.8698, 0.7933], ["O", 0.8707, 0.709, 0.9579], ["Zr", 0.5144, 0.8529, 0.9324], ["O", 0.1672, 0.6807, 0.9102], ["O", 0.9498, 0.4253, 0.9599], ["O", 0.2277, 0.0784, 0.9093], ["Be", 0.6597, 0.8391, 0.843], ["Be", 0.4689, 0.7527, 0.7476], ["Be", 0.2936, 0.1256, 0.7888], ["O", 0.9842, 0.3818, 0.8142], ["Be", 0.0316, 0.6883, 0.7439], ["O", 0.7177, 0.974, 0.7371], ["Be", 0.1417, 0.334, 0.7033], ["O", 0.5114, 0.2992, 0.9129], ["Be", 0.865, 0.292, 0.8935], ["O", 0.5182, 0.5177, 0.8779], ["O", 0.3987, 0.958, 0.8414], ["O", 0.8861, 0.2769, 0.7583], ["Be", 0.8998, 0.1127, 0.9276], ["O", 0.0008, 0.5414, 0.6734], ["O", 0.4787, 0.2457, 0.7119], ["O", 0.0059, 0.8134, 0.9119], ["O", 0.9683, 0.5713, 0.7706], ["O", 0.9834, 0.9807, 0.6676], ["O", 0.0296, 0.9622, 0.8574], ["O", 0.3189, 0.9993, 0.7267], ["O", 0.3915, 0.6501, 0.6728], ["O", 0.1372, 0.8383, 0.6736], ["Be", 0.802, 0.3705, 0.946], ["Be", 0.075, 0.7397, 0.8971], ["Be", 0.7814, 0.2711, 0.7367], ["O", 0.7132, 0.3306, 0.6753], ["O", 0.7632, 0.547, 0.9015], ["O", 0.4591, 0.8679, 0.7273], ["Be", 0.3981, 0.4951, 0.8986], ["O", 0.9223, 0.1681, 0.9614], ["Be", 0.6007, 0.9986, 0.7276], ["O", 0.7633, 0.3999, 0.7304], ["O", 0.1769, 0.7096, 0.7239], ["O", 0.7807, 0.3359, 0.9123], ["Be", 0.5096, 0.3314, 0.9479], ["Zr", 0.3726, 0.3656, 0.8488], ["O", 0.2537, 0.2093, 0.8142], ["Be", 0.7915, 0.8979, 0.9096], ["O", 0.313, 0.6611, 0.7633], ["O", 0.3566, 0.2057, 0.9606], ["Be", 0.6394, 0.3037, 0.709], ["Zr", 0.381, 0.627, 0.8025], ["O", 0.7132, 0.7343, 0.9127], ["O", 0.3353, 0.444, 0.7752], ["Be", 0.1954, 0.7108, 0.9441], ["Be", 0.6743, 0.1549, 0.6828], ["O", 0.0194, 0.6501, 0.8679], ["O", 0.2364, 0.4272, 0.8265], ["O", 0.3943, 0.196, 0.8615], ["O", 0.77, 0.2004, 0.8651], ["O", 0.8074, 0.4613, 0.8427], ["Be", 0.0985, 0.578, 0.883], ["O", 0.4224, 0.6024, 0.9231]]}, "structure_after_r2scan": {"lattice_angstrom": [[9.567, 5.524, 0.0], [-9.567, 5.524, 0.0], [0.0, 0.0, 44.371]], "sites_fractional": [["Ga", 0.0031, 0.5044, 0.6343], ["Ga", 0.1621, 0.8316, 0.6325], ["Ga", 0.994, 0.9963, 0.6273], ["Ga", 0.1639, 0.3354, 0.6308], ["Ga", 0.3422, 0.6698, 0.6326], ["Ga", 0.3287, 0.164, 0.6312], ["Ga", 0.4999, 0.4928, 0.6319], ["Ga", 0.6666, 0.8368, 0.6344], ["Ga", 0.4965, 0.0058, 0.6327], ["Ga", 0.6717, 0.3328, 0.6321], ["Ga", 0.8275, 0.66, 0.632], ["Ga", 0.8307, 0.162, 0.6328], ["N", 0.1725, 0.6681, 0.6194], ["N", 0.328, 0.9975, 0.6174], ["N", 0.165, 0.169, 0.617], ["N", 0.3354, 0.5002, 0.6169], ["N", 0.5019, 0.8404, 0.6189], ["N", 0.5019, 0.328, 0.6182], ["N", 0.6622, 0.6661, 0.6189], ["N", 0.8279, 0.9982, 0.6164], ["N", 0.667, 0.1659, 0.6175], ["N", 0.8349, 0.4985, 0.6171], ["N", 0.9943, 0.8261, 0.6167], ["N", 0.9952, 0.3334, 0.6189], ["Ga", 0.1676, 0.6667, 0.5747], ["Ga", 0.3328, 0.9992, 0.5738], ["Ga", 0.1672, 0.1679, 0.5732], ["Ga", 0.3339, 0.5005, 0.5736], ["Ga", 0.5006, 0.8347, 0.5746], ["Ga", 0.5009, 0.3328, 0.5739], ["Ga", 0.6662, 0.6672, 0.5745], ["Ga", 0.8313, 0.9997, 0.5732], ["Ga", 0.6668, 0.1666, 0.574], ["Ga", 0.8338, 0.4997, 0.5738], ["Ga", 0.9992, 0.8312, 0.5733], ["Ga", 0.9985, 0.3335, 0.5744], ["N", 0.0, 0.5, 0.5594], ["N", 0.1667, 0.8333, 0.5594], ["N", 0.0, 0.0, 0.5594], ["N", 0.1667, 0.3333, 0.5594], ["N", 0.3333, 0.6667, 0.5594], ["N", 0.3333, 0.1667, 0.5594], ["N", 0.5, 0.5, 0.5594], ["N", 0.6667, 0.8333, 0.5594], ["N", 0.5, 0.0, 0.5594], ["N", 0.6667, 0.3333, 0.5594], ["N", 0.8333, 0.6667, 0.5594], ["N", 0.8333, 0.1667, 0.5594], ["Ga", 0.0, 0.5, 0.5153], ["Ga", 0.1667, 0.8333, 0.5153], ["Ga", 0.0, 0.0, 0.5153], ["Ga", 0.1667, 0.3333, 0.5153], ["Ga", 0.3333, 0.6667, 0.5153], ["Ga", 0.3333, 0.1667, 0.5153], ["Ga", 0.5, 0.5, 0.5153], ["Ga", 0.6667, 0.8333, 0.5153], ["Ga", 0.5, 0.0, 0.5153], ["Ga", 0.6667, 0.3333, 0.5153], ["Ga", 0.8333, 0.6667, 0.5153], ["Ga", 0.8333, 0.1667, 0.5153], ["N", 0.1667, 0.6667, 0.5008], ["N", 0.3333, 1.0, 0.5008], ["N", 0.1667, 0.1667, 0.5008], ["N", 0.3333, 0.5, 0.5008], ["N", 0.5, 0.8333, 0.5008], ["N", 0.5, 0.3333, 0.5008], ["N", 0.6667, 0.6667, 0.5008], ["N", 0.8333, 1.0, 0.5008], ["N", 0.6667, 0.1667, 0.5008], ["N", 0.8333, 0.5, 0.5008], ["N", 0.0, 0.8333, 0.5008], ["N", 1.0, 0.3333, 0.5008], ["Ga", 0.1667, 0.6667, 0.4567], ["Ga", 0.3333, 1.0, 0.4567], ["Ga", 0.1667, 0.1667, 0.4567], ["Ga", 0.3333, 0.5, 0.4567], ["Ga", 0.5, 0.8333, 0.4567], ["Ga", 0.5, 0.3333, 0.4567], ["Ga", 0.6667, 0.6667, 0.4567], ["Ga", 0.8333, 1.0, 0.4567], ["Ga", 0.6667, 0.1667, 0.4567], ["Ga", 0.8333, 0.5, 0.4567], ["Ga", 0.0, 0.8333, 0.4567], ["Ga", 1.0, 0.3333, 0.4567], ["N", 0.0, 0.5, 0.4423], ["N", 0.1667, 0.8333, 0.4423], ["N", 0.0, 0.0, 0.4423], ["N", 0.1667, 0.3333, 0.4423], ["N", 0.3333, 0.6667, 0.4423], ["N", 0.3333, 0.1667, 0.4423], ["N", 0.5, 0.5, 0.4423], ["N", 0.6667, 0.8333, 0.4423], ["N", 0.5, 0.0, 0.4423], ["N", 0.6667, 0.3333, 0.4423], ["N", 0.8333, 0.6667, 0.4423], ["N", 0.8333, 0.1667, 0.4423], ["Ga", 0.0, 0.5, 0.3982], ["Ga", 0.1667, 0.8333, 0.3982], ["Ga", 0.0, 0.0, 0.3982], ["Ga", 0.1667, 0.3333, 0.3982], ["Ga", 0.3333, 0.6667, 0.3982], ["Ga", 0.3333, 0.1667, 0.3982], ["Ga", 0.5, 0.5, 0.3982], ["Ga", 0.6667, 0.8333, 0.3982], ["Ga", 0.5, 0.0, 0.3982], ["Ga", 0.6667, 0.3333, 0.3982], ["Ga", 0.8333, 0.6667, 0.3982], ["Ga", 0.8333, 0.1667, 0.3982], ["N", 0.1667, 0.6667, 0.3838], ["N", 0.3333, 1.0, 0.3838], ["N", 0.1667, 0.1667, 0.3838], ["N", 0.3333, 0.5, 0.3838], ["N", 0.5, 0.8333, 0.3838], ["N", 0.5, 0.3333, 0.3838], ["N", 0.6667, 0.6667, 0.3838], ["N", 0.8333, 1.0, 0.3838], ["N", 0.6667, 0.1667, 0.3838], ["N", 0.8333, 0.5, 0.3838], ["N", 0.0, 0.8333, 0.3838], ["N", 1.0, 0.3333, 0.3838], ["H", 0.3333, 1.0, 0.3608], ["H", 0.1667, 0.1667, 0.3608], ["H", 0.3333, 0.5, 0.3608], ["H", 0.5, 0.8333, 0.3608], ["H", 0.6667, 0.6667, 0.3608], ["H", 0.6667, 0.1667, 0.3608], ["H", 0.8333, 0.5, 0.3608], ["H", 0.0, 0.8333, 0.3608], ["H", 1.0, 0.3333, 0.3608], ["Ga", 0.9923, 0.4919, 0.9999], ["Ga", 0.1653, 0.8317, 0.0018], ["Ga", 0.0096, 0.0027, 0.9988], ["Ga", 0.1697, 0.342, 0.9985], ["Ga", 0.3312, 0.6718, 0.0024], ["Ga", 0.3349, 0.1716, 0.0014], ["Ga", 0.5068, 0.5002, 0.9996], ["Ga", 0.6613, 0.8265, 0.0012], ["Ga", 0.501, 0.0028, 0.0003], ["Ga", 0.6668, 0.3354, 0.002], ["Ga", 0.8368, 0.6706, 0.999], ["Ga", 0.8427, 0.1644, 0.9989], ["N", 0.1604, 0.6609, 0.015], ["N", 0.3335, 0.0015, 0.0143], ["N", 0.1677, 0.1747, 0.014], ["N", 0.3396, 0.5059, 0.0132], ["N", 0.4991, 0.8358, 0.0156], ["N", 0.5012, 0.3346, 0.0162], ["N", 0.6699, 0.6659, 0.0148], ["N", 0.8343, 0.9933, 0.0128], ["N", 0.6733, 0.1671, 0.0132], ["N", 0.8343, 0.5039, 0.0146], ["N", 0.0014, 0.8349, 0.0155], ["N", 0.0022, 0.3329, 0.0153], ["Ga", 0.1649, 0.6653, 0.0589], ["Ga", 0.3334, 0.0003, 0.0585], ["Ga", 0.1662, 0.168, 0.0581], ["Ga", 0.3342, 0.5, 0.058], ["Ga", 0.5001, 0.8339, 0.0591], ["Ga", 0.5002, 0.3339, 0.0592], ["Ga", 0.6675, 0.6662, 0.0585], ["Ga", 0.834, 0.9991, 0.0577], ["Ga", 0.6682, 0.1666, 0.0579], ["Ga", 0.8341, 0.5016, 0.0584], ["Ga", 0.9994, 0.8334, 0.0586], ["Ga", 0.0006, 0.3334, 0.0586], ["N", 0.0, 0.5, 0.073], ["N", 0.1667, 0.8333, 0.073], ["N", 0.0, 0.0, 0.073], ["N", 0.1667, 0.3333, 0.073], ["N", 0.3333, 0.6667, 0.073], ["N", 0.3333, 0.1667, 0.073], ["N", 0.5, 0.5, 0.073], ["N", 0.6667, 0.8333, 0.073], ["N", 0.5, 0.0, 0.073], ["N", 0.6667, 0.3333, 0.073], ["N", 0.8333, 0.6667, 0.073], ["N", 0.8333, 0.1667, 0.073], ["Ga", 0.0, 0.5, 0.1171], ["Ga", 0.1667, 0.8333, 0.1171], ["Ga", 0.0, 0.0, 0.1171], ["Ga", 0.1667, 0.3333, 0.1171], ["Ga", 0.3333, 0.6667, 0.1171], ["Ga", 0.3333, 0.1667, 0.1171], ["Ga", 0.5, 0.5, 0.1171], ["Ga", 0.6667, 0.8333, 0.1171], ["Ga", 0.5, 0.0, 0.1171], ["Ga", 0.6667, 0.3333, 0.1171], ["Ga", 0.8333, 0.6667, 0.1171], ["Ga", 0.8333, 0.1667, 0.1171], ["N", 0.1667, 0.6667, 0.1315], ["N", 0.3333, 1.0, 0.1315], ["N", 0.1667, 0.1667, 0.1315], ["N", 0.3333, 0.5, 0.1315], ["N", 0.5, 0.8333, 0.1315], ["N", 0.5, 0.3333, 0.1315], ["N", 0.6667, 0.6667, 0.1315], ["N", 0.8333, 1.0, 0.1315], ["N", 0.6667, 0.1667, 0.1315], ["N", 0.8333, 0.5, 0.1315], ["N", 0.0, 0.8333, 0.1315], ["N", 1.0, 0.3333, 0.1315], ["Ga", 0.1667, 0.6667, 0.1756], ["Ga", 0.3333, 1.0, 0.1756], ["Ga", 0.1667, 0.1667, 0.1756], ["Ga", 0.3333, 0.5, 0.1756], ["Ga", 0.5, 0.8333, 0.1756], ["Ga", 0.5, 0.3333, 0.1756], ["Ga", 0.6667, 0.6667, 0.1756], ["Ga", 0.8333, 1.0, 0.1756], ["Ga", 0.6667, 0.1667, 0.1756], ["Ga", 0.8333, 0.5, 0.1756], ["Ga", 0.0, 0.8333, 0.1756], ["Ga", 1.0, 0.3333, 0.1756], ["N", 0.0, 0.5, 0.19], ["N", 0.1667, 0.8333, 0.19], ["N", 0.0, 0.0, 0.19], ["N", 0.1667, 0.3333, 0.19], ["N", 0.3333, 0.6667, 0.19], ["N", 0.3333, 0.1667, 0.19], ["N", 0.5, 0.5, 0.19], ["N", 0.6667, 0.8333, 0.19], ["N", 0.5, 0.0, 0.19], ["N", 0.6667, 0.3333, 0.19], ["N", 0.8333, 0.6667, 0.19], ["N", 0.8333, 0.1667, 0.19], ["Ga", 0.0, 0.5, 0.2341], ["Ga", 0.1667, 0.8333, 0.2341], ["Ga", 0.0, 0.0, 0.2341], ["Ga", 0.1667, 0.3333, 0.2341], ["Ga", 0.3333, 0.6667, 0.2341], ["Ga", 0.3333, 0.1667, 0.2341], ["Ga", 0.5, 0.5, 0.2341], ["Ga", 0.6667, 0.8333, 0.2341], ["Ga", 0.5, 0.0, 0.2341], ["Ga", 0.6667, 0.3333, 0.2341], ["Ga", 0.8333, 0.6667, 0.2341], ["Ga", 0.8333, 0.1667, 0.2341], ["N", 0.1667, 0.6667, 0.2486], ["N", 0.3333, 1.0, 0.2486], ["N", 0.1667, 0.1667, 0.2486], ["N", 0.3333, 0.5, 0.2486], ["N", 0.5, 0.8333, 0.2486], ["N", 0.5, 0.3333, 0.2486], ["N", 0.6667, 0.6667, 0.2486], ["N", 0.8333, 1.0, 0.2486], ["N", 0.6667, 0.1667, 0.2486], ["N", 0.8333, 0.5, 0.2486], ["N", 0.0, 0.8333, 0.2486], ["N", 1.0, 0.3333, 0.2486], ["H", 0.3333, 1.0, 0.2715], ["H", 0.1667, 0.1667, 0.2715], ["H", 0.3333, 0.5, 0.2715], ["H", 0.5, 0.8333, 0.2715], ["H", 0.6667, 0.6667, 0.2715], ["H", 0.6667, 0.1667, 0.2715], ["H", 0.8333, 0.5, 0.2715], ["H", 0.0, 0.8333, 0.2715], ["H", 1.0, 0.3333, 0.2715], ["Be", 0.9327, 0.269, 0.7908], ["Be", 0.1575, 0.1694, 0.7262], ["O", 0.9436, 0.021, 0.9056], ["O", 0.5113, 0.9141, 0.8894], ["Be", 0.8411, 0.1543, 0.8428], ["O", 0.3015, 0.6816, 0.9592], ["Be", 0.0656, 0.9803, 0.8973], ["O", 0.7574, 0.8291, 0.8209], ["O", 0.6964, 0.4472, 0.7819], ["Be", 0.386, 0.3065, 0.693], ["O", 0.1684, 0.4544, 0.7313], ["O", 0.1727, 0.3997, 0.9575], ["O", 0.2013, 0.1251, 0.7592], ["O", 0.6581, 0.3474, 0.9611], ["O", 0.9298, 0.993, 0.752], ["Be", 0.1282, 0.0595, 0.8265], ["Be", 0.2087, 0.6074, 0.7392], ["Be", 0.6644, 0.3868, 0.9079], ["O", 0.0286, 0.2079, 0.7181], ["O", 0.0085, 0.2145, 0.8552], ["Be", 0.0566, 0.1016, 0.774], ["Be", 0.2247, 0.34, 0.7955], ["Zr", 0.7734, 0.9487, 0.7822], ["Be", 0.2901, 0.5419, 0.9461], ["O", 0.599, 0.7738, 0.9615], ["O", 0.4923, 0.9774, 0.9591], ["O", 0.7589, 0.7275, 0.767], ["Be", 0.4598, 0.8842, 0.856], ["Be", 0.7331, 0.3247, 0.8405], ["Be", 0.5698, 0.6379, 0.9418], ["Be", 0.9063, 0.8373, 0.7479], ["O", 0.5072, 0.0638, 0.6729], ["Zr", 0.8671, 0.006, 0.703], ["Be", 0.461, 0.1365, 0.8428], ["Be", 0.0325, 0.3047, 0.7467], ["O", 0.2196, 0.7285, 0.8178], ["Be", 0.2171, 0.0998, 0.9438], ["Be", 0.8473, 0.5915, 0.8674], ["O", 0.1412, 0.7999, 0.9608], ["O", 0.8108, 0.7962, 0.7162], ["O", 0.2142, 0.979, 0.8083], ["O", 0.0085, 0.0029, 0.8018], ["O", 0.0736, 0.2562, 0.7785], ["Zr", 0.7214, 0.6158, 0.8093], ["O", 0.7887, 0.6945, 0.858], ["O", 0.2985, 0.1383, 0.6729], ["Be", 0.2794, 0.892, 0.8214], ["O", 0.9701, 0.2754, 0.9106], ["O", 0.8179, 0.1224, 0.807], ["O", 0.2595, 0.3686, 0.8862], ["Be", 0.8275, 0.6876, 0.9238], ["O", 0.9528, 0.6783, 0.7148], ["O", 0.056, 0.8495, 0.7584], ["O", 0.5308, 0.6837, 0.7252], ["O", 0.1837, 0.3925, 0.6707], ["Be", 0.6715, 0.9962, 0.888], ["Be", 0.0851, 0.386, 0.839], ["O", 0.1017, 0.02, 0.7128], ["O", 0.6591, 0.1679, 0.7193], ["Be", 0.6744, 0.7166, 0.7367], ["O", 0.0949, 0.463, 0.8701], ["Be", 0.4217, 0.1623, 0.741], ["Be", 0.0764, 0.6983, 0.693], ["O", 0.7627, 0.9921, 0.8617], ["O", 0.0749, 0.995, 0.9603], ["O", 0.9517, 0.7542, 0.8144], ["Be", 0.0083, 0.3326, 0.9475], ["Be", 0.0255, 0.8365, 0.9494], ["O", 0.7893, 0.6036, 0.672], ["O", 0.531, 0.4958, 0.9582], ["Be", 0.5333, 0.7389, 0.692], ["O", 0.7235, 0.9901, 0.9204], ["Be", 0.322, 0.8687, 0.726], ["Be", 0.1252, 0.9864, 0.6808], ["O", 0.5033, 0.7882, 0.8392], ["O", 0.2849, 0.3235, 0.717], ["O", 0.6696, 0.848, 0.676], ["Be", 0.5804, 0.2966, 0.7924], ["Be", 0.3427, 0.4981, 0.6747], ["Be", 0.6762, 0.6266, 0.8851], ["O", 0.4455, 0.4414, 0.672], ["Be", 0.3005, 0.4342, 0.7423], ["Zr", 0.0142, 0.5953, 0.8154], ["O", 0.5212, 0.5393, 0.819], ["O", 0.5627, 0.8002, 0.7795], ["Be", 0.4017, 0.0991, 0.691], ["Be", 0.1684, 0.9863, 0.7396], ["Be", 0.8509, 0.7041, 0.6981], ["Be", 0.9485, 0.0595, 0.8688], ["O", 0.5901, 0.247, 0.8244], ["O", 0.8, 0.1323, 0.6744], ["Be", 0.0933, 0.3282, 0.8847], ["Be", 0.3705, 0.1925, 0.8968], ["O", 0.4499, 0.1953, 0.7744], ["Be", 0.842, 0.4958, 0.6851], ["Be", 0.9009, 0.834, 0.8401], ["Be", 0.8164, 0.4889, 0.7585], ["Be", 0.0564, 0.8869, 0.7938], ["O", 0.8679, 0.71, 0.9582], ["Zr", 0.501, 0.8459, 0.9338], ["O", 0.1663, 0.6901, 0.9103], ["O", 0.9453, 0.4314, 0.9594], ["O", 0.2219, 0.0833, 0.9093], ["Be", 0.6634, 0.8554, 0.842], ["Be", 0.4747, 0.7649, 0.748], ["Be", 0.2968, 0.1399, 0.7885], ["O", 0.9906, 0.4008, 0.8137], ["Be", 0.0398, 0.7068, 0.7442], ["O", 0.7236, 0.9879, 0.7368], ["Be", 0.1468, 0.3463, 0.7032], ["O", 0.5051, 0.3044, 0.9132], ["Be", 0.854, 0.2973, 0.8923], ["O", 0.5177, 0.5266, 0.8782], ["O", 0.4076, 0.9762, 0.8417], ["O", 0.8932, 0.2953, 0.7575], ["Be", 0.8945, 0.12, 0.9268], ["O", 0.998, 0.5463, 0.6746], ["O", 0.4828, 0.2558, 0.7114], ["O", 0.001, 0.8181, 0.9119], ["O", 0.9709, 0.5867, 0.7698], ["O", 0.9859, 0.9877, 0.6677], ["O", 0.0281, 0.9764, 0.8576], ["O", 0.3223, 0.0104, 0.7266], ["O", 0.3943, 0.6558, 0.6729], ["O", 0.141, 0.8462, 0.6736], ["Be", 0.795, 0.3722, 0.9461], ["Be", 0.0708, 0.745, 0.8972], ["Be", 0.7909, 0.2871, 0.7351], ["O", 0.7118, 0.3314, 0.6741], ["O", 0.7603, 0.5495, 0.9006], ["O", 0.4638, 0.882, 0.7289], ["Be", 0.395, 0.4969, 0.8988], ["O", 0.9134, 0.1735, 0.9604], ["Be", 0.6057, 0.0116, 0.7281], ["O", 0.7758, 0.4181, 0.7265], ["O", 0.183, 0.7213, 0.7243], ["O", 0.7685, 0.3331, 0.9128], ["Be", 0.5039, 0.3329, 0.9483], ["Zr", 0.3747, 0.3774, 0.8483], ["O", 0.2569, 0.2241, 0.8138], ["Be", 0.7929, 0.8974, 0.9135], ["O", 0.3184, 0.6721, 0.7639], ["O", 0.3515, 0.2063, 0.9609], ["Be", 0.6415, 0.3096, 0.7079], ["Zr", 0.3923, 0.6386, 0.8021], ["O", 0.7104, 0.7349, 0.9143], ["O", 0.3437, 0.4544, 0.7746], ["Be", 0.189, 0.713, 0.9445], ["Be", 0.675, 0.1606, 0.6823], ["O", 0.0162, 0.6548, 0.8682], ["O", 0.2423, 0.4421, 0.8257], ["O", 0.3918, 0.2058, 0.8617], ["O", 0.7866, 0.2441, 0.8605], ["O", 0.8034, 0.4892, 0.8382], ["Be", 0.1032, 0.5898, 0.8826], ["O", 0.4166, 0.6018, 0.9237]]}, "definitions": "The barrier for holes is the channel's valence edge less the insulator's, and that for electrons is the insulator's conduction edge less the channel's. By our own rule, the glass's valence edge passes over one filled level for every 20 anions, which in oxides usually puts it 0.2 to 0.7 eV under the highest, and with nitrogen can put it further. Its conduction edge passes over up to as many empty levels that are spread over fewer than ten atoms.", "run_times": ["r²SCAN and HSE06 on the channel's crystal (4 atoms): 11 s on 16 vCPUs (Intel Xeon).", "melt, quench and vibrations of the glass with PET-MAD, 6 runs (141 atoms): 2,813 to 4,764 s each on 4 vCPUs (AMD EPYC).", "r²SCAN relaxation of the glass in the DFT code, 6 runs (141 atoms): 96 to 371 s each on 16 vCPUs (AMD EPYC, Intel Xeon).", "levels of the glass in the DFT code, once with HSE06 and twice with dielectric-dependent PBE0, 6 runs (141 atoms): 132 to 295 s each on 16 vCPUs (AMD EPYC, Intel Xeon).", "melt and quench of the insulator on the channel with PET-MAD, 10 runs (324 atoms): 792 to 4,879 s each on 16 vCPUs (AMD EPYC, Intel Xeon).", "r²SCAN relaxation of the stack in the DFT code, 10 runs (414 atoms): 320 to 986 s each on 16 vCPUs (AMD EPYC, Intel Xeon)."]}